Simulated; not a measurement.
{"formula": "Mg3MnNi8", "space_group": "R3m", "property": "Bader charges", "method": {"name": "r²SCAN, with Bader's analysis of the density", "program": "our DFT code", "known_error": "In our tests on over 100 crystals, our DFT code's and VASP's mean charges of an element differed by 0.01 e in the median, and by about 0.3 e at most, in perchlorates, where our DFT code's match a calculation with all the electrons."}, "notes": ["Sites are numbered by element in the order of the structure's list, and are given only where an element's atoms differ by 0.05 e or more.", "A Bader charge is not an oxidation state: in a salt it's usually smaller, and in an alloy it also counts how the atoms share the space.", "Our own script averages the atoms' charges, and gives any maximum of the density on a bond between two like atoms of a non-metal or metalloid to those atoms.", "Electrons between the atoms, as in an electride, count as an atom's unless the density has a maximum there.", "The remaining notes are on the crystal's structure and ground state.", "r²SCAN can give a metal moments that are too large, or that the real one lacks, and can choose the wrong order."], "caution": "The crystal's structure or ground state is in some doubt; see the notes after the results.", "structure": {"cell": {"a": 4.749, "c": 23.268}, "sites": [["Mg", "3a", 0, 0, 0], ["Mg", "3a", 0, 0, 0.126], ["Mg", "3a", 0, 0, 0.5025], ["Mn", "3a", 0, 0, 0.6266], ["Ni", "3a", 0, 0, 0.3136], ["Ni", "3a", 0, 0, 0.8136], ["Ni", "9b", 0.1662, 0.8338, 0.8978], ["Ni", "9b", 0.1674, 0.8326, 0.3961]], "relaxed_in": "r²SCAN", "starting_structure": "a calculated one from the Alexandria database"}, "values": {"mean_charges_e": {"Mg": 1.6, "Mn": 0.61, "Ni": -0.68}, "charges_of_unlike_sites_e": {"Ni1": -0.54, "Ni2": -0.82, "Ni3": -0.64, "Ni4": -0.71}, "mean_basin_volumes_Å3": {"Mg": 5.5, "Mn": 13.2, "Ni": 15.2}}, "ground_state": {"method": "r²SCAN", "program": "our DFT code", "energy_above_hull_meV_per_atom": 24, "magnetic_order": "ferromagnetic", "kind_of_order_is_decided_in_this_method": false}, "notes_on_the_results": {"notes": ["The remaining notes are on the crystal's structure and ground state.", "The magnetic order is undecided, since the lowest states are too close to rank with confidence."]}, "run_times": {"this_property": ["Our DFT code, r²SCAN single point with Bader charges (12 atoms, 784 k-points, spin-polarised): 45 s on 16 vCPUs (AMD EPYC)."]}}